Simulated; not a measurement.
{"formula": "C14H17NO2", "space_group": "P2_1", "property": "spin–orbit splittings at the band edges", "method": {"name": "r²SCAN with spin–orbit coupling", "program": "dft", "known_error": "In our tests on 11 semiconductors with no atom heavier than tellurium, r²SCAN's split-off energies were typically 5% under the measured ones (in Carrier and Wei, arXiv:cond-mat/0403409), while its gaps are usually too narrow, and its spin splittings have had only one test against measurement (Sakano et al., arXiv:1205.3005)."}, "notes": ["The bands, and so the gap, were made self-consistent with spin–orbit coupling, with no atom moved.", "Coordinates of k are in the reciprocal axes of the conventional cell.", "The remaining notes are on the crystal's structure and ground state.", "In a crystal of molecules, the gap in r²SCAN+rVV10 was typically 35 to 45% narrower than by G₀W₀ in our tests."], "structure": {"cell": {"a": 7.388, "b": 8.125, "c": 10.024, "beta": 106.43}, "sites": [["C", "2a", 0.0236, 0, 0.0614], ["C", "2a", 0.0227, 0.5725, 0.7169], ["C", "2a", 0.0774, 0.5824, 0.8614], ["C", "2a", 0.133, 0.9765, 0.3497], ["C", "2a", 0.13, 0.6569, 0.6295], ["C", "2a", 0.1788, 0.9046, 0.129], ["C", "2a", 0.2329, 0.8918, 0.2732], ["C", "2a", 0.2202, 0.9319, 0.7278], ["C", "2a", 0.2543, 0.5363, 0.5749], ["C", "2a", 0.3441, 0.1784, 0.8763], ["C", "2a", 0.3753, 0.0617, 0.766], ["C", "2a", 0.4119, 0.3645, 0.308], ["C", "2a", 0.4267, 0.4882, 0.1975], ["C", "2a", 0.4578, 0.7237, 0.6936], ["H", "2a", 0.0166, 0.51, 0.0512], ["H", "2a", 0.0299, 0.7183, 0.5418], ["H", "2a", 0.1774, 0.9692, 0.4624], ["H", "2a", 0.1993, 0.6562, 0.913], ["H", "2a", 0.183, 0.4903, 0.4716], ["H", "2a", 0.1993, 0.2238, 0.8484], ["H", "2a", 0.2574, 0.8409, 0.0685], ["H", "2a", 0.2988, 0.4338, 0.6487], ["H", "2a", 0.2678, 0.3194, 0.2902], ["H", "2a", 0.3531, 0.8173, 0.3275], ["H", "2a", 0.3226, 0.5857, 0.1894], ["H", "2a", 0.3544, 0.1317, 0.6686], ["H", "2a", 0.3722, 0.1163, 0.9769], ["H", "2a", 0.3938, 0.4285, 0.0953], ["H", "2a", 0.4389, 0.284, 0.8883], ["H", "2a", 0.4565, 0.4226, 0.4106], ["H", "2a", 0.4818, 0.1407, 0.218], ["O", "2a", 0.0542, 0.9661, 0.7165], ["O", "2a", 0.4144, 0.6308, 0.5695], ["N", "2a", 0.2709, 0.7776, 0.7014]], "relaxed_in": "r²SCAN+rVV10", "starting_structure": "a measured one from the Crystallography Open Database"}, "values": {"r²SCAN_gap_without_the_coupling_eV": 4.62, "r²SCAN_gap_with_the_coupling_eV": 4.62, "valence_top_at": "zone-boundary point k = (0, 0, 0.5)", "conduction_bottom_at": "zone-boundary point k = (0.5, 0, −0.5)", "valence_spin_splitting_meV": 0, "valence_spin_splitting_coefficient_α_eV_Å": "under 0.05", "conduction_spin_splitting_meV": 0, "conduction_spin_splitting_coefficient_α_eV_Å": "under 0.05"}, "ground_state": {"method": "r²SCAN+rVV10", "program": "dft", "energy_above_hull_meV_per_atom": 150, "magnetic_order": "none"}, "notes_on_the_results": {"notes": ["Without the coupling, neither edge is a threefold level that lies clear of the other bands, so no split-off energy is given.", "Spins at the valence edge: the band's two branches lie within 1 meV of each other. Near the zone-boundary point k = (0, 0, 0.5) they have no splitting that is linear in k, or one with a coefficient under 0.05 eV Å.", "Spins at the conduction edge: the band's two branches lie within 1 meV of each other. Near the zone-boundary point k = (0.5, 0, −0.5) they have no splitting that is linear in k, or one with a coefficient under 0.05 eV Å.", "The remaining notes are on the crystal's structure and ground state.", "Its volume ends 8% smaller than in the measured structure from which it began. The calculation leaves out thermal and zero-point expansion."]}, "run_times": {"this_property": ["r²SCAN single point, 2 runs (68 atoms): 16 s (3×3×3 k-mesh) and 31 s (72 k-points) on 16 vCPUs (Intel Xeon).", "r²SCAN single point with band energies, 3 runs (68 atoms, 3×3×3 k-mesh): from 22 s (bands at 11 k-points) to 60 s (bands at 69 k-points) on 16 vCPUs (Intel Xeon), summing to 2.0 min.", "r²SCAN+SOC single point with band energies (68 atoms, 3×3×3 k-mesh, with a search for the band edges over many further k-points): 3.7 min on 16 vCPUs (Intel Xeon).", "Together these used 1.7 vCPU-hours."]}}